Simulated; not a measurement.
{"formula": "Rb2GeSi3O9", "space_group": "P6_3/m", "property": "large polarons", "method": {"name": "r²SCAN, by Fröhlich's model and Feynman's solution of it, from the band masses, the Born charges and the vibrations at Γ", "program": "dft", "known_error": "In our tests on six simple semiconductors and halides, the electrons' coupling lay within 20% of the value that follows from measurements in five (listed by Devreese, arXiv:cond-mat/0004497) and was half of it in CuCl (whose measured phonon we took from memory), and holes, edges of d or f bands and compounds of Pb, Bi or Po weren't tested."}, "notes": ["Masses are in electron masses, at the polar phonons' energy from each band edge, and α is the Fröhlich coupling. The model leaves out short-range forces, which can trap a carrier whatever its α.", "The remaining notes are on the crystal's structure and ground state.", "The gap in r²SCAN is typically 20 to 30% too narrow, by our tests."], "structure": {"cell": {"a": 6.828, "c": 9.753}, "sites": [["Rb", "4f", "1/3", "2/3", 0.0595], ["Ge", "2b", 0, 0, 0], ["Si", "6h", 0.3728, 0.1392, 0.25], ["O", "6h", 0.4988, 0.4175, 0.25], ["O", "12i", 0.034, 0.7919, 0.6092]], "relaxed_in": "r²SCAN", "starting_structure": "a calculated one from the Materials Cloud three-dimensional crystals database, as copied in the data set Massive Atomic Diversity"}, "values": {"electron_frohlich_coupling": 2.32, "electron_polaron_binding_meV": 150, "electron_polaron_mass_m_e": 0.73, "hole_frohlich_coupling": 6.09, "hole_polaron_binding_meV": null, "hole_polaron_mass_m_e": null, "mean_longitudinal_polar_phonon_meV": 63}, "ground_state": {"method": "r²SCAN", "program": "dft", "energy_above_hull_meV_per_atom": 0, "magnetic_order": "none"}, "notes_on_the_results": {"notes": ["ε∞ is 2.73 and ε₀ is 6.73, and 1/ε∞ − 1/ε₀, as a mean over directions, is 0.218. The longitudinal polar modes that screen most lie between 15 and 139 meV. One mean stands for them only roughly.", "Electrons, at Γ: the conductivity mass is 0.46, and α uses ⟨√m⟩² = 0.45. Summed over the polar modes, α is 2.32, and with a mean phonon of 63 meV the length √(ħ/2mω) is 11.6 Å. The polaron is bound by 150 meV, and its mass is 0.73.", "Holes, at M: the conductivity mass is 3.0, and α uses ⟨√m⟩² = 3.1. Summed over the polar modes, α is 6.09, and with a mean phonon of 63 meV the length √(ħ/2mω) is 4.4 Å. The polaron is bound by 428 meV, and its mass is 37. With the band's anisotropy, the coupling adds to the polaron's mass, to first order, as α = 7.67 would in a round band. By direction and band, the masses run from about 1.6 to 11 or more, so one mass stands for them only roughly. The polaron's binding and mass count as no value, since so strongly coupled a carrier may well trap itself and hop, which a large polaron's model doesn't describe. The conductivity mass and the polaron's mass are unsure, since they depend on how the band is interpolated and averaged between the calculated directions.", "Each band within 0.12 eV of an edge is calculated out to 0.4 Å⁻¹ from it, and interpolated smoothly between the calculated directions. The conductivity mass is from the carriers' mean squared speed in those bands, by Boltzmann's weights. Their kT is set to two fifths of the phonons' energy, so that a parabolic band's current would be carried at that energy.", "For the coupling and the range of masses, a band is taken as a parabola in each direction, which understates α and the polaron's mass where it flattens further out. Where it doesn't reach the phonons' energy, the parabola is fitted where it comes nearest to that, and is rough. In the coupling, a split-off band counts by its Boltzmann factor at 300 K, or is left out if it's over 0.04 eV away and flat in some direction. A polaron's mass is the conductivity mass times the factor that Feynman's whole solution gives for the ellipsoid that best fits its band."]}, "run_times": {"this_property": ["r²SCAN DFPT Γ-point phonons, permittivity and Born charges with their ground state (30 atoms, 48 k-points, further k-points of its own for the field's response): 59 s on 16 vCPUs (AMD EPYC).", "r²SCAN single point with band energies, 2 runs (30 atoms, 48 k-points): 13 s (bands at 49 k-points) and 19 s (bands at 91 k-points) on 16 vCPUs (AMD EPYC).", "Together these used 24 vCPU-minutes."]}}